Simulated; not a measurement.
{"material": "amorphous SiO₂/largely crystalline HfO₂ with an oxide layer of 75% Tb and 25% Sc", "family": "dipole layers between amorphous silica and largely crystalline hafnia", "design": {"dopant": "Sc", "codopant": "Tb", "share": 75}, "added_cations_1e14_per_cm2": {"Sc": 1.81, "Tb": 5.44}, "method": "Learned potentials made this structure. NEP89 quenched the two films, and PET-MAD relaxed them, and then, with every mass set to 25 u, melted the middle of the stack at 5000 K, held it at 3200 K for 4.5 ps, cooled it to 1400 K in 9 ps and then to 100 K, and relaxed it. r²SCAN in our DFT code at 500 eV (PAW, Γ point, dipole correction) then relaxed it for up to 12 steps, towards 0.12 eV/Å. Atoms tagged 0 stayed where the potentials put them, and those tagged 2 moved as one body. The undoped stacks' and crystalline oxides' values were calculated beforehand in our DFT code, with the same PAW files. A threshold shift is the vacuum step of a blank, which is the same stack with a layer of HfO₂, less this stack's. The learned potential is poor for open 4f shells, so it melted Y in place of Tb, and only the DFT relaxation tells the two apart. There Tb is trivalent, with its 4f electrons held in the core, so their levels are left out of the gap.", "check_against_measurements": "This method missed its check: for six elements, differences between mean shifts were 0.32 V off, where 0.25 was allowed and predicting no change gives 0.44. That supports a large change's direction, and not its size. The other quantities are unchecked. Measured with Sc alone, in other stacks: −0.05 V for a whole film of its oxide, with fixed charge taken out (Adachi et al., ECS Transactions 11(4), 157, 2007). No measured shift was compared for Tb.", "limits": "There is no silicon channel, gate metal or fixed charge, and the layer was put at the interface by hand. The potentials have no explicit long-range electrostatics. PET-MAD's energies favour large dipoles more than r²SCAN's do, so it probably exaggerates differences between layers. The slab's free faces can set its gap. The melt's height is fixed by an assumed volume for each oxide, which the added thickness mostly repeats.", "note": "This is one small glass. Its step scatters from glass to glass by 0.6 to 1.2 V, depending on the layer, so only the mean of many is a prediction. A state's shares are as our DFT code divides it among the atoms, and another division would give other shares.", "caution": "Some of these results are doubtful; see the notes after them.", "zero_of_the_shifts": "The blank only adds HfO₂ to HfO₂, which should shift nothing, yet its vacuum step lies 0.26 ± 0.05 V from that of the stack with no layer, for an unknown cause. So the zero of these shifts is unsure by about that much, and those from the blank were mostly more negative than the measured ones. This layer's mean shift is negative from the blank and positive from the stack with no layer, so the calculation doesn't show which way it moves a threshold.", "threshold_shift_of_all_cells_V": {"mean": -0.254, "standard_error": 0.078, "cells": 127, "mean_from_the_stack_with_no_layer": 0.014}, "r2SCAN": {"vacuum_step_hafnia_less_silica_eV": -1.525, "slab_gap_eV": 3.938, "highest_filled_state_shares": {"O": 0.96, "Si": 0.01, "Hf": 0.02, "Tb": 0.0, "Sc": 0.0}, "lowest_empty_state_shares": {"O": 0.41, "Si": 0.0, "Hf": 0.58, "Tb": 0.01, "Sc": 0.01}, "threshold_shift_V": 0.032, "largest_force_left_eV_per_angstrom": 0.117, "dopants": {"Sc": {"effective_coordination_number": 3.86, "oxygen_bond_angstrom": 2.021, "share_of_its_oxygens_on_Si": 0.12, "share_of_its_oxygens_on_Hf": 0.62}, "Tb": {"effective_coordination_number": 5.38, "oxygen_bond_angstrom": 2.282, "share_of_its_oxygens_on_Si": 0.44, "share_of_its_oxygens_on_Hf": 0.59}}, "Si_O_Si_bridges": 42, "oxygens_on_one_Si": 12, "O_O_bonds": 0}, "HSE06_on_that_structure": {"vacuum_step_hafnia_less_silica_eV": -1.673, "slab_gap_eV": 4.993}, "structure_from_the_learned_potentials": {"cell_angstrom": [10.5, 10.5, 29.0], "elements": "O Si Si O O Si Si O O Si O O Si O O O O O Si O O O O O O O O O Si O O Si O O O Si Si O O O Si O O O Si O O Si O O Si Si Si O Si O O O O Si O O Si Si Si O Si Si O O O O Hf Hf O Hf Hf O O O Hf Hf O O O O O O O O O O Hf O O O Hf Hf Hf O O O O O O Hf O Hf O O O O O O O O O Hf Hf Hf O O O Hf O O O Hf O O Hf Hf Hf O O Hf O O Hf O O Hf O Hf O Tb Tb Sc O O O O O Tb Tb O O Sc O Tb Tb O O O", "tags": "10001011111010010011000010101010111011110000100001011100011010100010011012111211221212221212222112122111222112121122222121111112121121222211112211111111111111111111", "positions_angstrom": [[10.444, 0.116, 9.867], [2.773, 7.508, 6.047], [5.548, 6.995, 6.851], [3.584, 1.217, 7.792], [2.427, 2.127, 9.874], [3.217, 6.475, 8.557], [10.355, 5.024, 10.56], [2.792, 2.757, 12.253], [3.646, 10.367, 10.153], [4.282, 9.855, 11.633], [8.25, 2.536, 9.148], [2.497, 7.604, 7.646], [4.346, 5.618, 14.106], [8.548, 8.969, 5.889], [0.393, 4.509, 6.626], [0.295, 9.001, 12.364], [6.854, 7.806, 7.363], [10.115, 5.268, 8.989], [3.753, 1.278, 9.356], [4.528, 8.247, 11.594], [9.142, 8.653, 8.459], [6.147, 5.694, 6.09], [2.276, 0.732, 5.66], [8.913, 0.657, 7.426], [1.326, 4.384, 10.779], [10.33, 0.14, 5.282], [8.221, 10.269, 12.43], [8.212, 4.478, 7.333], [7.23, 0.468, 11.404], [4.796, 1.503, 5.51], [9.201, 4.038, 11.119], [2.027, 4.667, 6.579], [3.09, 6.654, 10.117], [5.686, 0.094, 11.814], [5.116, 2.058, 9.737], [0.05, 9.358, 8.88], [5.338, 3.669, 9.525], [3.053, 10.156, 12.628], [6.352, 10.138, 20.168], [2.055, 7.331, 12.204], [6.69, 4.342, 6.79], [7.545, 0.778, 5.166], [4.416, 7.71, 5.895], [2.776, 3.269, 6.17], [4.402, 10.172, 16.004], [5.593, 3.934, 7.932], [2.401, 5.958, 5.612], [9.656, 5.201, 7.441], [9.346, 6.672, 6.83], [7.478, 2.084, 11.633], [8.824, 0.057, 5.894], [2.655, 3.474, 10.839], [0.65, 7.782, 11.364], [0.867, 8.25, 9.831], [1.202, 10.078, 5.987], [2.55, 5.073, 8.068], [4.798, 6.534, 8.211], [10.258, 6.429, 11.372], [3.961, 4.221, 10.187], [6.364, 1.635, 5.923], [6.629, 4.197, 10.342], [6.475, 1.238, 7.505], [7.918, 3.22, 10.586], [3.366, 1.736, 6.276], [7.773, 1.135, 8.488], [0.888, 9.844, 7.578], [3.551, 6.965, 11.61], [8.456, 7.984, 7.155], [6.737, 3.186, 5.678], [4.186, 5.763, 12.471], [7.407, 0.192, 9.779], [1.851, 8.677, 5.394], [4.581, 2.408, 20.017], [4.55, 2.33, 23.408], [3.284, 9.238, 15.295], [8.01, 0.71, 19.642], [4.547, 9.333, 19.482], [2.799, 1.181, 23.832], [0.441, 1.379, 17.062], [3.389, 6.741, 14.745], [2.797, 10.247, 22.305], [6.302, 10.246, 22.303], [5.827, 0.088, 15.426], [4.55, 3.583, 21.827], [8.784, 1.62, 15.307], [6.302, 8.873, 23.773], [9.8, 8.872, 23.785], [8.061, 8.835, 21.822], [2.782, 9.962, 20.246], [2.797, 6.434, 23.834], [7.919, 10.121, 17.865], [4.55, 0.858, 22.018], [9.797, 4.992, 22.309], [8.049, 6.11, 22.014], [6.301, 1.181, 23.832], [7.214, 7.445, 16.413], [7.905, 4.027, 19.554], [4.549, 7.58, 23.405], [1.16, 4.25, 19.557], [1.041, 8.834, 21.822], [8.052, 3.585, 21.825], [1.026, 6.274, 18.834], [7.967, 5.664, 18.184], [4.627, 9.262, 17.387], [1.049, 0.861, 22.016], [2.796, 4.994, 22.312], [4.548, 6.108, 22.019], [10.061, 3.045, 16.16], [6.286, 5.055, 20.24], [6.301, 3.622, 23.78], [6.573, 2.316, 20.053], [8.052, 0.861, 22.013], [9.03, 4.949, 15.83], [0.177, 4.184, 17.752], [1.048, 3.583, 21.829], [2.795, 8.873, 23.773], [6.299, 6.432, 23.832], [8.052, 2.328, 23.407], [6.299, 4.994, 22.309], [7.158, 5.451, 16.13], [4.55, 8.833, 21.822], [5.912, 7.6, 19.251], [4.481, 5.861, 17.308], [2.324, 1.265, 17.894], [8.378, 2.366, 18.368], [4.641, 3.838, 18.721], [9.741, 4.566, 20.214], [8.051, 7.58, 23.405], [0.676, 1.109, 13.355], [9.795, 3.62, 23.783], [10.273, 6.192, 17.27], [7.564, 8.009, 18.182], [1.046, 7.581, 23.406], [2.904, 5.073, 20.235], [9.796, 6.429, 23.834], [9.8, 10.242, 22.307], [9.799, 1.177, 23.834], [1.047, 6.109, 22.018], [4.611, 5.921, 19.397], [9.72, 10.355, 20.122], [5.896, 5.675, 14.598], [4.28, 3.948, 16.689], [2.799, 3.623, 23.784], [1.048, 2.327, 23.411], [6.293, 3.542, 16.491], [3.116, 7.571, 16.831], [7.069, 1.416, 16.51], [9.501, 0.236, 13.84], [3.861, 4.126, 14.666], [3.567, 1.086, 16.17], [10.316, 9.484, 15.192], [1.579, 9.669, 17.818], [9.632, 8.018, 18.114], [1.628, 8.456, 14.183], [2.377, 2.323, 14.32], [2.247, 2.47, 19.522], [1.034, 7.095, 16.077], [10.221, 9.928, 17.07], [4.311, 0.893, 18.78], [1.195, 8.443, 19.646], [1.345, 0.551, 11.422], [0.75, 3.503, 14.808], [2.56, 3.119, 16.975], [3.353, 7.61, 19.169]]}, "structure_after_r2SCAN": {"cell_angstrom": [10.5, 10.5, 29.0], "elements": "O Si Si O O Si Si O O Si O O Si O O O O O Si O O O O O O O O O Si O O Si O O O Si Si O O O Si O O O Si O O Si O O Si Si Si O Si O O O O Si O O Si Si Si O Si Si O O O O Hf Hf O Hf Hf O O O Hf Hf O O O O O O O O O O Hf O O O Hf Hf Hf O O O O O O Hf O Hf O O O O O O O O O Hf Hf Hf O O O Hf O O O Hf O O Hf Hf Hf O O Hf O O Hf O O Hf O Hf O Tb Tb Sc O O O O O Tb Tb O O Sc O Tb Tb O O O", "tags": "10001011111010010011000010101010111011110000100001011100011010100010011012111211221212221212222112122111222112121122222121111112121121222211112211111111111111111111", "positions_angstrom": [[10.407, 0.137, 9.827], [2.773, 7.508, 6.047], [5.548, 6.995, 6.851], [3.584, 1.217, 7.792], [2.416, 2.217, 9.856], [3.217, 6.475, 8.557], [10.344, 5.069, 10.563], [2.803, 2.856, 12.252], [3.606, 10.438, 10.161], [4.22, 9.944, 11.649], [8.251, 2.54, 9.145], [2.497, 7.604, 7.646], [4.132, 5.837, 14.182], [8.548, 8.969, 5.889], [0.393, 4.509, 6.626], [0.226, 9.091, 12.28], [6.854, 7.806, 7.363], [10.115, 5.268, 8.989], [3.728, 1.337, 9.357], [4.457, 8.337, 11.611], [9.142, 8.653, 8.459], [6.147, 5.694, 6.09], [2.276, 0.732, 5.66], [8.913, 0.657, 7.426], [1.33, 4.47, 10.793], [10.33, 0.14, 5.282], [8.173, 10.358, 12.483], [8.212, 4.478, 7.333], [7.187, 0.517, 11.423], [4.796, 1.503, 5.51], [9.205, 4.058, 11.116], [2.027, 4.667, 6.579], [3.09, 6.694, 10.114], [5.638, 0.168, 11.832], [5.095, 2.105, 9.746], [0.05, 9.358, 8.88], [5.336, 3.709, 9.528], [2.976, 10.251, 12.623], [6.288, 10.761, 20.154], [1.984, 7.415, 12.184], [6.69, 4.342, 6.79], [7.545, 0.778, 5.166], [4.416, 7.71, 5.895], [2.776, 3.269, 6.17], [4.084, 10.543, 15.993], [5.593, 3.934, 7.932], [2.401, 5.958, 5.612], [9.656, 5.201, 7.441], [9.346, 6.672, 6.83], [7.462, 2.135, 11.634], [8.824, 0.057, 5.894], [2.658, 3.552, 10.836], [0.596, 7.84, 11.341], [0.869, 8.259, 9.805], [1.202, 10.078, 5.987], [2.55, 5.073, 8.068], [4.798, 6.534, 8.211], [10.202, 6.484, 11.35], [3.975, 4.292, 10.194], [6.364, 1.635, 5.923], [6.64, 4.236, 10.322], [6.475, 1.238, 7.505], [7.918, 3.252, 10.57], [3.366, 1.736, 6.276], [7.773, 1.135, 8.488], [0.888, 9.844, 7.578], [3.481, 7.06, 11.615], [8.456, 7.984, 7.155], [6.737, 3.186, 5.678], [4.079, 5.89, 12.541], [7.386, 0.222, 9.8], [1.851, 8.677, 5.394], [4.568, 2.915, 20.008], [4.538, 2.983, 23.362], [3.149, 9.458, 15.26], [7.985, 1.258, 19.598], [4.534, 9.894, 19.43], [2.786, 1.835, 23.786], [0.339, 1.763, 17.344], [3.115, 6.909, 14.815], [2.784, 10.901, 22.259], [6.29, 10.899, 22.257], [5.452, 0.646, 15.428], [4.537, 4.236, 21.78], [8.633, 1.906, 15.432], [6.289, 9.526, 23.727], [9.787, 9.525, 23.738], [8.048, 9.488, 21.776], [2.739, 10.674, 20.078], [2.785, 7.087, 23.788], [7.848, 10.562, 17.87], [4.537, 1.512, 21.971], [9.785, 5.646, 22.263], [8.037, 6.764, 21.968], [6.288, 1.834, 23.785], [7.226, 7.86, 16.345], [7.895, 4.56, 19.569], [4.537, 8.234, 23.359], [1.218, 4.699, 19.505], [1.029, 9.488, 21.776], [8.039, 4.238, 21.778], [1.188, 6.725, 18.564], [7.912, 6.152, 18.144], [4.377, 9.697, 17.389], [1.036, 1.515, 21.97], [2.784, 5.647, 22.266], [4.536, 6.761, 21.972], [9.893, 3.34, 16.335], [6.334, 5.689, 20.218], [6.288, 4.276, 23.733], [6.593, 2.898, 20.078], [8.039, 1.515, 21.967], [8.9, 5.241, 15.86], [0.09, 4.598, 17.786], [1.036, 4.237, 21.783], [2.783, 9.527, 23.727], [6.287, 7.086, 23.786], [8.039, 2.982, 23.361], [6.287, 5.648, 22.262], [7.063, 5.851, 16.131], [4.538, 9.486, 21.776], [5.885, 8.182, 19.211], [4.37, 6.395, 17.385], [2.25, 1.581, 18.124], [8.339, 2.892, 18.326], [4.665, 4.424, 18.819], [9.767, 5.201, 20.155], [8.039, 8.234, 23.358], [0.522, 1.367, 13.252], [9.783, 4.274, 23.737], [10.13, 6.564, 17.273], [7.536, 8.441, 18.121], [1.034, 8.235, 23.36], [2.854, 5.655, 20.214], [9.784, 7.082, 23.788], [9.787, 10.896, 22.261], [9.787, 1.831, 23.788], [1.034, 6.762, 21.972], [4.597, 6.487, 19.437], [9.704, 10.981, 20.1], [5.664, 5.991, 14.719], [4.161, 4.462, 16.801], [2.787, 4.276, 23.738], [1.036, 2.981, 23.365], [6.151, 3.979, 16.58], [2.816, 7.933, 16.931], [6.816, 1.817, 16.56], [9.342, 0.619, 13.893], [3.696, 4.344, 14.765], [3.051, 1.311, 16.19], [10.263, 9.927, 15.201], [1.478, 9.951, 17.822], [9.585, 8.414, 18.205], [1.479, 8.644, 14.148], [2.242, 2.524, 14.324], [2.339, 2.931, 19.725], [0.75, 7.458, 15.973], [10.142, 10.332, 17.088], [4.434, 1.485, 18.613], [1.16, 8.819, 19.668], [1.275, 0.632, 11.402], [0.623, 3.646, 14.972], [2.57, 3.522, 17.317], [3.324, 8.165, 19.319]]}, "notes_on_the_results": {"known_limit": "Where our DFT code holds a lanthanide's 4f shell in the core, it uses pslibrary's PAW files with an added f projector. That projector was set by agreement with VASP, so a repeat in VASP isn't wholly independent. "}, "run_times": ["melt and quench of 2 cells with the learned potential PET-MAD, 64 runs (164 atoms): 1,965 to 4,419 s each on 4 vCPUs (AMD EPYC, Intel Xeon).", "r²SCAN relaxation in our DFT code, 128 runs (164 atoms): 109 to 863 s each on 16 vCPUs (AMD EPYC, Intel Xeon).", "HSE06 single point in our DFT code, 4 runs (164 atoms): 542 to 845 s each on 16 vCPUs (AMD EPYC, Intel Xeon)."]}